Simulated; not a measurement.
{"formula": "MoFe4Ir", "space_group": "F-43m", "property": "magnetocrystalline anisotropy and orbital moments", "method": {"name": "r²SCAN with spin–orbit coupling, by second variation with a local stand-in for r²SCAN's exchange–correlation kernel in the spins' response", "program": "dft", "known_error": "We haven't tested its orbital moments against measurements."}, "notes": ["Orbital moments are means over a site's atoms, within atomic spheres, in second variation, and positive where parallel to the atom's spin.", "The finest k-mesh has 512 points, with 54 empty bands and a smearing of 0.1 eV.", "The remaining notes are on the crystal's structure and ground state.", "r²SCAN puts the magnetic metals Cr, Fe and Co too low in energy beside many of their compounds, so one that has been made can seem unstable, most of all where that element is among its competing phases.", "r²SCAN can give a metal moments that are too large, or that the real one lacks, and can choose the wrong order."], "values": {"anisotropy_constant_MJ_per_m3": null, "spin_magnetisation_T": 1.39, "orbital_moments_μB": {"spins along a": {"Mo": -0.03, "Fe": 0.088, "Ir": 0.073}}}, "structure": {"cell": {"a": 6.703}, "sites": [["Mo", "4a", 0, 0, 0], ["Fe", "16e", 0.6253, 0.6253, 0.6253], ["Ir", "4c", 0.25, 0.25, 0.25]], "relaxed_in": "r²SCAN", "starting_structure": "a calculated one from the Alexandria database"}, "ground_state": {"method": "r²SCAN", "program": "dft", "energy_above_hull_meV_per_atom": 147, "magnetic_order": "ferrimagnetic"}, "notes_on_the_results": {"notes": ["Spin–orbit coupling is added to the collinear state by second variation. In r²SCAN the spin moments within atomic spheres are Mo −1.07, Fe 2.57, Ir 0.32 μB.", "The crystal and its order are cubic, so to second order in the coupling no direction is favoured. The fourth-order constant that is left isn't calculated. In a metal it is usually some hundredths of a MJ/m³, but can be much more where an atom has a large orbital moment."]}, "run_times": {"this_property": ["r²SCAN single point with force-theorem magnetic anisotropy (6 atoms, 8×8×8 k-mesh, spin-polarised): 71 s on 4 vCPUs (Intel Xeon)."]}}